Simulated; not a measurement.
{"formula": "Sb4O2S3", "space_group": "P-1", "property": "band gap under pressure", "method": {"name": "r²SCAN+rVV10, from cells of slightly less and more volume with the shape and atoms relaxed, at 0 K", "program": "dft", "known_error": "In our tests of r²SCAN on nine mostly stiff crystals without moments, the gap's dE/d ln V was on average 1.0 eV from the measured one and its dE/dP 7 meV per GPa, though a soft crystal's error per GPa can be many times that."}, "notes": ["Its molecules, chains or layers are only weakly bound to one another, so the modulus, and any slope per GPa, is rough.", "The slopes leave out spin–orbit coupling, which can change them.", "The remaining notes are on the crystal's structure and ground state.", "Without spin–orbit coupling, a narrow gap in r²SCAN+rVV10 of a compound of Sb, Te, Hg or Tl can be too wide as well as too narrow."], "caution": "Some of these results are doubtful; see the notes after them.", "structure": {"cell": {"a": 5.705, "b": 6.989, "c": 11.256, "alpha": 79.12, "beta": 77.74, "gamma": 84.71}, "sites": [["Sb", "2i", 0.1601, 0.4184, 0.1872], ["Sb", "2i", 0.1355, 0.1336, 0.6181], ["Sb", "2i", 0.2838, 0.6651, 0.5367], ["Sb", "2i", 0.3114, 0.2393, 0.9628], ["O", "2i", 0.1081, 0.6478, 0.4056], ["O", "2i", 0.3772, 0.3624, 0.5642], ["S", "2i", 0.0868, 0.7647, 0.0932], ["S", "2i", 0.2748, 0.0618, 0.4038], ["S", "2i", 0.4075, 0.5513, 0.824]], "relaxed_in": "r²SCAN+rVV10", "starting_structure": "a calculated one from the Alexandria database"}, "values": {"gap_slope_with_pressure_meV_per_GPa": null, "gap_slope_with_log_volume_eV": null, "least_direct_gap_slope_with_log_volume_eV": null, "hydrostatic_bulk_modulus_GPa": 15.0}, "ground_state": {"method": "r²SCAN+rVV10", "program": "dft", "energy_above_hull_meV_per_atom": 100, "band_gap_eV": 0.75, "band_gap_with_spin_orbit_eV": 0.74, "magnetic_order": "none"}, "notes_on_the_results": {"notes": ["With 2% less and more volume (steps of 0.02 in ln V), and the shape and atoms relaxed, the pressure changes by +0.31 and −0.29 GPa, which is a bulk modulus of 15.0 GPa. Each 1% of volume changes a by 0.02%, b by −0.01% and c by 0.84%, and the angles too.", "The r²SCAN+rVV10 gap changes by +50 meV when squeezed and by −26 meV when stretched. Those make no single slope. The squeezed side alone gives a dE/d ln V of −2.50 eV and the stretched side −1.31, and neither counts as a result.", "The least direct gap changes by +50 meV when squeezed and by −26 meV when stretched. Those make no single slope. The squeezed side alone gives a dE/d ln V of −2.50 eV and the stretched side −1.31, and neither counts as a result."]}, "run_times": {"this_property": ["r²SCAN+rVV10 relaxation in a fixed cell, 11 runs (18 atoms, 108 k-points): from 25 s (4 steps) to 1.9 min (8 steps) on 16 vCPUs, summing to 12 min.", "r²SCAN+rVV10 single point with band energies, 3 runs (18 atoms, 72 k-points): from 10 s (bands at 57 k-points) to 15 s (bands at 77 k-points) on 16 vCPUs (AMD EPYC), summing to 37 s.", "Together these used 3.4 vCPU-hours."]}}